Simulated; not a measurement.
{"formula": "Ba3Zn4Si2", "space_group": "C2/m", "property": "electric field gradients and quadrupole couplings", "method": {"name": "r²SCAN", "program": "dft", "known_error": "These runs use the DFT code's usual PAW data, as the ground state did."}, "notes": ["The gradients are for atoms at rest. Vzz is the tensor's principal value of largest size. A coupling is the size of eQVzz/h, for the isotope's tabulated quadrupole moment Q (Stone, IAEA, INDC(NDS)-0833, 2021). A site's number counts its element's sites in the structure's order.", "The gradients are those of the magnetic state, whose order, uneven filling of the orbitals or slight distortion can give a site a gradient or an asymmetry that the structure's symmetry forbids. Where it makes a site's atoms differ, the largest is given. An NQR line leaves out the hyperfine field of that order, which would split it."], "caution": "Some of these results are doubtful; see the notes after them.", "structure": {"cell": {"a": 12.464, "b": 4.342, "c": 9.163, "beta": 96}, "sites": [["Ba", "2a", 0, 0, 0], ["Ba", "4i", 0.3377, 0, 0.3395], ["Zn", "4i", 0.0595, 0, 0.3818], ["Zn", "4i", 0.2791, 0, 0.9341], ["Si", "4i", 0.3867, 0, 0.7201]], "relaxed_in": "r²SCAN", "starting_structure": "a guess, made by putting other elements into a known structure and scaling its cell"}, "values": {"sites": {"Ba1": {"Vzz_1e21_V_per_m2": -8.66, "asymmetry": 0.55, "isotope": "137Ba", "quadrupole_coupling_size_MHz": 49.4, "highest_NQR_line_MHz": 25.9}, "Ba2": {"Vzz_1e21_V_per_m2": -8.96, "asymmetry": 0.82, "isotope": "137Ba", "quadrupole_coupling_size_MHz": 51.1, "highest_NQR_line_MHz": 28.3}, "Zn1": {"Vzz_1e21_V_per_m2": 11.3, "asymmetry": 0.4, "Vzz_axis": "at 90° to its shortest bond (to Si)", "isotope": "67Zn", "quadrupole_coupling_size_MHz": 33.5, "highest_NQR_line_MHz": 9.74}, "Zn2": {"Vzz_1e21_V_per_m2": -7.1, "asymmetry": 0.76, "Vzz_axis": "towards a neighbouring Si", "isotope": "67Zn", "quadrupole_coupling_size_MHz": 21.0, "highest_NQR_line_MHz": 5.76}, "Si": {"Vzz_1e21_V_per_m2": 0.84, "asymmetry": 0.42}}}, "ground_state": {"method": "r²SCAN", "program": "dft", "energy_above_hull_meV_per_atom": 30, "magnetic_order": "ferromagnetic", "kind_of_order_is_decided_in_this_method": false}, "notes_on_the_results": {"notes": ["At Ba1, Ba2 and Si, a coarser mesh of k-points may change the gradient by up to a quarter, or by 0.04 × 10²¹ V/m² where it is small.", "Where the asymmetry is near 1, Vzz's sign and axis say little.", "The remaining notes are on the crystal's structure and ground state.", "The magnetic order is undecided, since the lowest states are too close to rank with confidence. DFT often gives a metal weak moments that the real one lacks, so this one's may not be real."]}, "run_times": {"this_property": ["r²SCAN single point with electric field gradients (9 atoms, 1,764 k-points, spin-polarised): 90 s on 16 vCPUs (Intel Xeon).", "r²SCAN single point with electric field gradients on a coarser k-mesh as a check (9 atoms, 800 k-points, spin-polarised): 46 s on 16 vCPUs (Intel Xeon).", "Together these used 36 vCPU-minutes."]}}